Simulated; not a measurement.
{"formula": "Cu3Sn", "space_group": "P6_3/mmc", "property": "Seebeck coefficient against doping and temperature", "of": {"carriers": "holes"}, "method": {"name": "Boltzmann equation at a constant relaxation time, on r²SCAN's bands with spin–orbit coupling", "program": "The DFT code and BoltzTraP2 26.3.1", "known_error": "In our tests on six undoped semimetals at 300 K, it had the wrong sign in four, and missed the measured coefficients by 9 to 177 μV/K. In later tests with the DFT code on ScAs and WSi₂, whose bands overlap by over 1 eV, it had the right signs, and missed their small coefficients by up to 7 μV/K. Our only test on a doped crystal whose bands overlap by over 0.1 eV in r²SCAN was Cu₃SbSe₄, which is really a semiconductor, and there it missed measured coefficients by up to 340 μV/K."}, "notes": ["Each mass is that of one parabolic band with as many holes and the same conductivity or Seebeck coefficient. Those are of the holes alone, and count the undoped crystal's own among them.", "The values without an axis are for grains of all orientations side by side.", "While one sign of carrier conducts, the coefficient depends on how the relaxation time changes with energy, and not on its length. The second set of values has scattering in proportion to the density of states, which in doped crystals missed measurements by more, nearly always falling short, and sometimes had the wrong sign. Among undoped semimetals it had the measured sign in CoSi, NbP, NbAs, TaAs and ScAs, but on r²SCAN's bands not in Fe₂VAl.", "Doping only moves the Fermi level in the static crystal's bands, which is crude at 10²¹ per cm³. Phonon drag and polarons are left out, and whether the crystal can be so doped or so heated isn't calculated.", "The remaining notes are on the crystal's structure and ground state.", "r²SCAN puts grey tin, the reference for Sn, about 0.1 eV per atom too far below white tin, the metal (against the real difference in Mehl et al., arXiv:2010.07168). So a metal's formation energy can be about 0.1 eV too high for each Sn atom, as our fit to measured intermetallics also finds, with a wide scatter. That changes its energy above the hull only where elemental Sn is a competing phase."], "caution": "Some of these results are doubtful; see the notes after them.", "values": {"seebeck_coefficient_microvolt_per_K": null}, "structure": {"cell": {"a": 5.512, "c": 4.27}, "sites": [["Cu", "6h", 0.8446, 0.6892, 0.25], ["Sn", "2c", "1/3", "2/3", 0.25]], "relaxed_in": "r²SCAN", "starting_structure": "a calculated one from the Materials Project"}, "ground_state": {"method": "r²SCAN", "program": "dft", "energy_above_hull_meV_per_atom": 26, "magnetic_order": "none"}, "notes_on_the_results": {"notes": ["The interpolation misses further points by about 13 meV, which is more than our check allows. So the figures are only a guide, and aren't counted as this crystal's values.", "The undoped crystal's own electrons and holes change the coefficient by 10 μV/K or more up to 10²¹ per cm³ at 300 K, up to 10²¹ at 600 K and up to 10²¹ at 900 K, and the second set's often at heavier doping and lower temperature too. Those values hang on the overlap, and on giving electrons and holes the same relaxation time. r²SCAN can close a real gap.", "The bands have an overlap of 3.20 eV, against an overlap of 3.29 eV without spin–orbit coupling. A narrow gap or an overlap can change much with the method, and these results with it.", "Within 0.3 eV of their top, the valence bands have maxima at a point near k = (0.5, 0, 0.07) (6 valleys) and at a point near k = (0.24, 0.24, 0) (6 valleys, 0.07 eV lower). Here k is in the reciprocal axes of the conventional cell. Valleys with a barrier of under 15 meV between them count as one.", "BoltzTraP2 interpolated the bands from 742 k-points that symmetry leaves distinct, and misses further points in and around the overlap by about 13 meV.", "If the real crystal has a gap, even HSE06 may leave it too narrow or closed, since the structure was relaxed without one, which can move the bonds that set it.", "The undoped values hang on the overlap, and the coefficient above all on the assumption that electrons and holes have the same relaxation time. At 300, 600 and 900 K the two sets disagree even in its sign, so the bands alone don't settle it.", "The highest power factor is sought among the dopings of 10¹⁷ to 10²¹ per cm³ that give the coefficient the carriers' own sign, and leave the Fermi level within 0.5 eV of the overlap. At 300, 600 and 900 K it is still rising at one of those limits. At 300, 600 and 900 K its coefficient is under 100 μV/K in size, so the carriers' own conduction of heat would leave a poor thermoelectric."]}, "run_times": {"this_property": ["r²SCAN+SOC single point with band energies, 4 runs (8 atoms, 640 k-points): from 18 s (bands at 40 k-points) to 37 s (bands at 228 k-points) on 16 vCPUs (AMD EPYC), summing to 2.0 min.", "BoltzTraP2, band interpolation and Boltzmann transport (8 atoms, 22 bands, 742 irreducible k-points): 57 s on 4 vCPUs (AMD EPYC).", "BoltzTraP2, band interpolation and search for valleys (8 atoms, 22 bands, 742 irreducible k-points): 35 s on 4 vCPUs (AMD EPYC).", "Together these used 38 vCPU-minutes."]}}